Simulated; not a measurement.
{"formula": "Y2Ir4GaSi3", "space_group": "P-4m2", "property": "relaxed structure and formation energy", "method": {"name": "r²SCAN", "program": "our DFT code", "known_error": "On alloys and other crystals with few anions or none in our tests, it missed measured formation enthalpies by 0.05 eV per atom and volumes by 1.5% on average. Its competing phases and elements may have used any of our builds. Put on one zero, their energies agreed within 0.13 meV per atom in nine of ten, but about one magnetic run in fifty ended in another state."}, "notes": ["A learned potential took the relaxation's first steps, and DFT finished it. No distortion of lower symmetry was looked for, except any that an order of spins or orbitals brings, so the crystal may be unstable against one.", "The values with spin–orbit coupling rest on a further run, with no atom moved. All the others leave it out. In our tests on six compounds, our DFT code and VASP differed by 0.01 eV per atom on average in the coupling's effect on the formation energy.", "The hull is built from a list of measured and predicted phases of these elements, in the same method. Most of those were relaxed by a learned potential and then loosely by DFT, which in a few left the potential's cell as it was.", "In our tests the cohesive energies of 22 transition metals missed by 0.4 eV per atom on average, and a compound carries its elements' errors in proportion.", "The states at the Fermi level are averaged over about 0.1 eV.", "A label such as Ir1 counts that element's sites, in the structure's order.", "The formation energy is relative to hcp Y (ferromagnetic in r²SCAN, unlike the real metal; the moments lower that metal by about 40 meV per Y atom), fcc Ir, α-Ga and diamond Si.", "Our list of phases has no other structure of this formula, so none was compared."], "structure": {"cell": {"a": 4.115, "c": 9.936}, "sites": [["Y", "2g", 0, 0.5, 0.2513], ["Ir", "1a", 0, 0, 0], ["Ir", "1b", 0.5, 0.5, 0], ["Ir", "2g", 0, 0.5, 0.6365], ["Ga", "1c", 0.5, 0.5, 0.5], ["Si", "1d", 0, 0, 0.5], ["Si", "2g", 0, 0.5, 0.8717]], "relaxed_in": "r²SCAN", "before_relaxation": {"source": "a calculated one from the Alexandria database", "space_group": "P-4m2", "cell": {"a": 4.146, "c": 9.985}, "sites": [["Y", "2g", 0, 0.5, 0.2511], ["Ir", "1a", 0, 0, 0], ["Ir", "1b", 0.5, 0.5, 0], ["Ir", "2g", 0, 0.5, 0.6358], ["Ga", "1c", 0.5, 0.5, 0.5], ["Si", "1d", 0, 0, 0.5], ["Si", "2g", 0, 0.5, 0.8711]]}}, "values": {"formation_energy_eV_per_atom": -1.083, "energy_above_hull_meV_per_atom": 9, "cohesive_energy_eV_per_atom": 6.44, "band_gap_eV": 0.0, "states_at_fermi_level_per_eV_per_atom": 0.54, "unenhanced_sommerfeld_coefficient_mJ_per_K2_per_mol_of_atoms": 1.27, "density_g_per_cm3": 10.86, "volume_Å3_per_atom": 16.83, "magnetic_order": "none", "formation_energy_with_spin_orbit_eV_per_atom": -1.072, "band_gap_with_spin_orbit_eV": 0.0, "states_at_fermi_level_with_spin_orbit_per_eV_per_atom": 0.46, "dimensions_of_bonding": 3, "is_polar": false, "nearest_neighbours_Å": {"Ir–Si": 2.34, "Ir–Ga": 2.46, "Y–Ir": 3.12}, "neighbours": {"Y": "8 Ir (4 at 3.12 and 4 at 3.24 Å), 6 Si (4 at 3.16 and 2 at 3.22 Å) and 2 Ga at 3.22 Å [1 more Si at 3.77 Å]", "Ir1 and Ir2": "4 Si at 2.42 Å, 4 Ir at 2.91 Å and 4 Y at 3.24 Å", "Ir3": "3 Si (1 at 2.34 and 2 at 2.46 Å), 2 Ga at 2.46 Å and 4 Y at 3.12 Å", "Ga": "4 Ir at 2.46 Å, 4 Si at 2.91 Å and 4 Y at 3.22 Å [distorted cuboctahedron]", "Si1": "4 Ir at 2.46 Å, 4 Ga at 2.91 Å and 4 Y at 3.22 Å [distorted cuboctahedron]", "Si2": "5 Ir (1 at 2.34 and 4 at 2.42 Å) and 4 Y at 3.16 Å [1 more Y at 3.77 Å]"}, "shortest_distances_of_other_pairs_Å": {"Si–Si": 3.87}, "lowest_mixture_of_other_formulas": [{"formula": "YIr2Si2", "space_group": "I4/mmm", "share_of_atoms": 0.622, "formation_energy_eV_per_atom": -1.175, "structure_is_from": "the Materials Project"}, {"formula": "Y2Ir3Ga5", "space_group": "Ibam", "share_of_atoms": 0.2, "formation_energy_eV_per_atom": -0.843, "structure_is_from": "Alexandria"}, {"formula": "YIr2Si", "space_group": "I4_1/amd", "share_of_atoms": 0.098, "formation_energy_eV_per_atom": -1.115, "structure_is_by_analogy": true}, {"formula": "Y5Ir19Si12", "space_group": "P-62m", "share_of_atoms": 0.08, "formation_energy_eV_per_atom": -1.039, "structure_is_by_analogy": true}], "energy_above_that_mixture_meV_per_atom": 9}, "notes_on_the_results": {"notes": ["No lower state came from starting with parallel or opposed spins."]}, "run_times": {"relaxation_and_ground_state": ["The learned potential PET-MAD, first guess at the structure, which DFT may not use (10 atoms): 11 s on 4 vCPUs (AMD EPYC).", "Our DFT code, r²SCAN single point, 10 runs: from 13 s (10 atoms, 196 k-points, light settings) to 43 s (20 atoms, 98 k-points, spin-polarised, light settings) on 4 vCPUs (AMD EPYC), summing to 4.0 min.", "Our DFT code, r²SCAN single point, 2 runs (20 atoms, 108 k-points, spin-polarised, light settings): 23 to 25 s each on 16 vCPUs (AMD EPYC).", "Our DFT code, r²SCAN relaxation (10 atoms, 256 k-points, 5 steps): 14 s on 16 vCPUs (AMD EPYC).", "Our DFT code, r²SCAN single point with band energies (10 atoms, 256 k-points, bands at 144 k-points): 15 s on 16 vCPUs (AMD EPYC).", "Our DFT code, r²SCAN single point with density of states (10 atoms, 147 k-points, 1,176-point k-mesh for the density of states): 28 s on 4 vCPUs (AMD EPYC).", "Our DFT code, r²SCAN+SOC single point with density of states (10 atoms, 147 k-points, 1,176-point k-mesh for the density of states): 27 s on 16 vCPUs (AMD EPYC).", "Together these used 46 vCPU-minutes."]}}